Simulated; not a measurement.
{"material": "amorphous Si₅₀H₃₃N₁₇ at 1.855 g/cm³", "nominal_atomic_percent": {"H": 33.0, "N": 17.0, "Si": 50.0}, "how_its_cells_were_made": "Learned potentials (NEPs) cooled 6 melts of about 129 atoms (starting temperature 2700 to 3400 K) at 6 to 24 K/ps, at the stated density. Of several coolings of each, the amorphous one of lowest energy was annealed by the learned potential PET-MAD. The amorphous ones were 4 from NEP89 and 2 from the NEP fitted to PBEsol. VASP, in r²SCAN+rVV10 without spin, then relaxed each glass's atoms at 0 K. Springs hindered gas molecules from forming while it was hot. The density is an input. So fast a quench leaves far more dangling bonds than a real film has, and the composition may really crystallise or unmix.", "cell": "Number 3 of 6. One cell's values scatter about the glass's.", "atoms_in_the_cell": {"H": 42, "N": 22, "Si": 64}, "structure": {"method": "A learned potential's quench, last relaxed in r²SCAN+rVV10 by our DFT code.", "cubic_cell_side_angstrom": 12.435, "positions_angstrom": {"H": [[7.72, 7.18, 10.13], [6.67, 2.54, 1.76], [0.12, 11.97, 2.88], [5.95, 2.76, 8.88], [1.1, 4.85, 3.98], [2.34, 0.42, 12.39], [4.27, 1.36, 9.86], [0.11, 8.6, 5.92], [1.39, 3.36, 11.76], [3.66, 5.23, 8.48], [1.08, 1.53, 2.99], [4.05, 2.41, 6.67], [2.29, 8.51, 7.4], [2.63, 9.53, 2.14], [12.34, 0.77, 11.03], [4.75, 4.61, 6.39], [11.7, 5.21, 2.71], [9.28, 3.26, 10.08], [4.52, 3.54, 2.35], [9.76, 10.97, 1.16], [6.4, 3.46, 5.0], [8.99, 8.36, 1.35], [10.43, 4.45, 11.63], [0.36, 8.47, 3.53], [12.11, 3.04, 4.76], [2.11, 3.38, 1.91], [1.35, 1.95, 6.96], [7.04, 8.99, 2.4], [11.35, 10.61, 4.45], [0.68, 5.32, 0.5], [2.27, 7.37, 2.44], [1.15, 12.03, 7.52], [5.75, 5.05, 10.02], [1.25, 2.84, 9.12], [5.76, 3.18, 11.55], [11.15, 1.68, 1.07], [10.26, 8.59, 3.34], [0.76, 7.84, 0.83], [3.53, 2.5, 12.35], [9.68, 7.58, 11.44], [9.74, 5.65, 9.91], [0.23, 10.01, 1.67]], "N": [[1.45, 10.59, 4.79], [4.65, 8.29, 3.1], [2.25, 5.26, 6.26], [3.97, 10.07, 6.2], [7.39, 11.11, 12.42], [4.05, 11.16, 3.58], [6.13, 0.0, 2.21], [7.82, 1.55, 3.88], [7.15, 10.14, 9.73], [2.52, 8.03, 4.92], [4.97, 0.32, 12.17], [3.57, 1.19, 2.18], [2.8, 0.31, 5.6], [12.35, 0.52, 5.32], [2.81, 2.94, 4.42], [3.62, 5.62, 3.76], [4.44, 7.16, 6.82], [9.86, 12.26, 11.37], [6.8, 1.59, 6.68], [5.1, 1.24, 4.5], [4.84, 10.28, 0.97], [8.59, 0.92, 1.19]], "Si": [[3.94, 10.44, 9.75], [11.1, 9.22, 9.15], [6.57, 1.98, 5.01], [5.67, 4.67, 11.46], [7.51, 7.93, 5.34], [9.35, 5.92, 8.5], [3.36, 8.44, 6.38], [3.1, 11.12, 5.04], [6.37, 7.93, 3.22], [8.69, 4.78, 3.61], [9.35, 2.47, 3.78], [9.14, 2.31, 8.93], [0.56, 7.67, 8.75], [2.01, 8.96, 10.25], [7.28, 1.27, 2.25], [0.17, 3.76, 8.66], [9.31, 8.21, 8.16], [6.8, 5.72, 2.43], [6.16, 7.24, 7.21], [8.74, 9.57, 6.45], [10.29, 7.99, 1.97], [1.02, 8.89, 4.78], [8.93, 11.89, 0.33], [9.1, 0.11, 9.81], [8.19, 7.56, 11.51], [4.05, 9.83, 2.43], [9.31, 11.84, 6.4], [9.57, 4.36, 0.41], [2.35, 2.26, 2.85], [1.63, 4.83, 11.88], [6.93, 11.9, 9.5], [2.42, 4.64, 4.61], [1.27, 0.57, 6.42], [8.76, 5.89, 5.59], [0.06, 11.56, 4.3], [0.44, 5.64, 9.96], [11.25, 1.92, 5.29], [4.54, 5.03, 2.36], [9.79, 2.19, 1.44], [10.7, 11.46, 8.43], [10.79, 2.97, 7.38], [3.77, 5.61, 0.09], [7.09, 9.66, 11.42], [3.65, 7.59, 11.24], [6.96, 12.28, 7.13], [3.26, 7.31, 3.53], [4.83, 0.09, 10.43], [12.28, 9.81, 11.1], [5.12, 10.61, 7.43], [3.79, 5.54, 7.03], [11.49, 12.01, 10.72], [5.88, 11.64, 0.71], [6.97, 9.22, 8.26], [7.52, 5.58, 0.19], [4.83, 9.41, 11.83], [7.42, 5.14, 7.42], [3.7, 1.78, 5.38], [3.58, 1.12, 0.43], [10.78, 5.28, 6.76], [0.8, 5.63, 7.24], [7.08, 2.8, 7.91], [10.36, 5.65, 2.21], [12.15, 8.9, 0.82], [4.71, 0.27, 3.13]]}}, "density": {"method": "It's an input.", "g_per_cm3": 1.85}, "pressure": {"method": "The static pressure at that density, in r²SCAN+rVV10 by our DFT code.", "known_error": "It was within 1.5 GPa of VASP's in 19 films. It depends on the quench, and isn't a prediction of a deposited film's stress.", "gpa": -1.9}, "thermal_conductivity": {"method": "Calculated by the harmonic theory of Allen and Feldman, in r²SCAN+rVV10 without spin, by our plane-wave PAW DFT code. That relaxed the cell's atoms again at its volume, to 0.003 eV/Å, and found its force constants by perturbation theory, at 500 eV and the k-point (¼, ¼, ¼). They were interpolated to 4×4×4 wavevectors. The long-ranged forces of the Born charges are left out in this cell, where the filled and empty levels at that k-point, which may be a defect's, lie within 0.5 eV, and the levels there are smeared by 0.05 eV. A mode's diffusivity sums its couplings to the others by the heat flux, and we gave that sum's delta function a Gaussian's standard deviation of 1.3 meV, which is four spacings of the lower half of the modes. The modes have Bose–Einstein statistics, and the structure is frozen at every temperature. Anharmonicity, the long free paths of sound waves, any electrons' heat and a film's interfaces are left out.", "known_error": "It failed its check, and can read far too low. For 17 films of silicon nitride, silicon and carbon at room temperature, it gave a median 0.7 of the measured value, and 0.4 to 1.0 for eight in ten. It told them apart no better than one constant does. Hydrogenated silicon came out at a third of the measured value, and a bulk diamond-like carbon at under a tenth. Three carbon films read 0.8 to 1.5 at room temperature, and 0.4 to 0.9 at 100 K.", "at_300_k_w_per_m_k": 0.477, "along_x_y_and_z_at_300_k_w_per_m_k": [0.414, 0.554, 0.463], "by_temperature_w_per_m_k": {"100 K": 0.272, "150 K": 0.361, "200 K": 0.416, "250 K": 0.452, "300 K": 0.477, "400 K": 0.508, "500 K": 0.525, "600 K": 0.536}}, "run_times": ["r²SCAN+rVV10 relaxation, perturbation theory and Allen–Feldman sums in our DFT code (128 atoms): 1,751 s on 16 vCPUs (AMD EPYC)."]}